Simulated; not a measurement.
{"formula": "K3NaSn3Se8", "space_group": "P4/nbm", "property": "the gap and the moments in a hybrid functional", "method": {"name": "a hybrid functional, starting from the crystal as relaxed in r²SCAN+rVV10", "program": "dft", "settings": {"hybrid": "B3LYP"}, "run_in": "B3LYP", "as_run": ["The DFT code calculated the crystal as relaxed in r²SCAN+rVV10, with no atom moved, in B3LYP, which has 20% exact exchange at every range, with parameters fitted to molecules."], "in_general": "Bands and any moments are made self-consistent in the hybrid from the ground state's magnetic order, with atoms held and without spin–orbit coupling. The less a crystal screens, the more exact exchange it needs. In our tests against 125 nonmagnetic solids' measured gaps, HSE06 was mostly nearer where PBE0 gave under 5 eV, which averaged 0.5 too wide. PBE0 was nearer above. Beyond 6.5 eV both fell short. The DFT code gives the levels and the moments, and our own scripts find the band edges among them."}, "notes": ["The DFT code calculated the crystal as relaxed in r²SCAN+rVV10, with no atom moved, in B3LYP, which has 20% exact exchange at every range, with parameters fitted to molecules."], "values": {"band_gap_by_B3LYP_in_eV": 2.7}, "structure": {"origin_choice": 2, "cell": {"a": 8.1, "c": 13.712}, "sites": [["K", "2a", 0.25, 0.25, 0], ["K", "4g", 0.25, 0.25, 0.2743], ["Na", "2c", 0.75, 0.25, 0], ["Sn", "2d", 0.75, 0.25, 0.5], ["Sn", "4h", 0.75, 0.25, 0.2445], ["Se", "8m", 0.0671, 0.9329, 0.145], ["Se", "8m", 0.0837, 0.9163, 0.6232]], "relaxed_in": "r²SCAN+rVV10", "starting_structure": "a measured one from the Crystallography Open Database"}, "notes_on_the_results": {"notes": ["Band gap (B3LYP): 2.70 eV, direct, at Γ. r²SCAN+rVV10's own gap is 1.84 eV, and direct."]}, "run_times": {"this_calculation": ["B3LYP single point with band energies (30 atoms, 18 k-points, bands at 5 k-points): 3.3 min on 32 vCPUs (Intel Xeon)."]}}